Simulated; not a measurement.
{"material": "amorphous SiO₂/largely crystalline HfO₂ with an oxide layer of 75% Lu and 25% Al", "family": "dipole layers between amorphous silica and largely crystalline hafnia", "design": {"dopant": "Al", "codopant": "Lu", "share": 75}, "added_cations_1e14_per_cm2": {"Al": 1.81, "Lu": 5.44}, "method": "Learned potentials made this structure. NEP89 quenched the two films, and PET-MAD relaxed them, and then, with every mass set to 25 u, melted the middle of the stack at 5000 K, held it at 3200 K for 4.5 ps, cooled it to 1400 K in 9 ps and then to 100 K, and relaxed it. r²SCAN at 500 eV (PAW, Γ point, dipole correction) then relaxed it for up to 12 steps, towards 0.12 eV/Å. Atoms tagged 0 stayed where the potentials put them, and those tagged 2 moved as one body. The undoped stacks' and crystalline oxides' values were calculated beforehand in the DFT code, with the same PAW files. A threshold shift is the vacuum step of a blank, which is the same stack with a layer of HfO₂, less this stack's.", "check_against_measurements": "This method missed its check: for six elements, differences between mean shifts were 0.32 V off, where 0.25 was allowed and predicting no change gives 0.44. That supports a large change's direction, and not its size. The other quantities are unchecked. Measured with Al alone, in other stacks: +40 mV for each 10¹⁴/cm² (Suarez-Segovia et al., IEEE Electron Device Letters), and +0.12 V for 0.56 nm of its oxide (Zheng et al., IEEE Transactions on Electron Devices, 2022). No measured shift was compared for Lu.", "limits": "There is no silicon channel, gate metal or fixed charge, and the layer was put at the interface by hand. The potentials have no explicit long-range electrostatics. PET-MAD's energies favour large dipoles more than r²SCAN's do, so it probably exaggerates differences between layers. The slab's free faces can set its gap. The melt's height is fixed by an assumed volume for each oxide, which the added thickness mostly repeats.", "note": "This is one small glass. Its step scatters from glass to glass by 0.6 to 1.2 V, depending on the layer, so only the mean of many is a prediction. A state's shares are as the DFT code divides it among the atoms, and another division would give other shares.", "zero_of_the_shifts": "The blank only adds HfO₂ to HfO₂, which should shift nothing, yet its vacuum step lies 0.26 ± 0.05 V from that of the stack with no layer, for an unknown cause. So the zero of these shifts is unsure by about that much, and those from the blank were mostly more negative than the measured ones. This layer's mean shift is negative from the blank and positive from the stack with no layer, so the calculation doesn't show which way it moves a threshold.", "threshold_shift_of_all_cells_V": {"mean": -0.116, "standard_error": 0.075, "cells": 128, "mean_from_the_stack_with_no_layer": 0.149}, "r2SCAN": {"vacuum_step_hafnia_less_silica_eV": -2.062, "slab_gap_eV": 3.92, "highest_filled_state_shares": {"O": 0.92, "Si": 0.02, "Hf": 0.02, "Al": 0.0, "Lu": 0.04}, "lowest_empty_state_shares": {"O": 0.4, "Si": 0.0, "Hf": 0.6, "Al": 0.0, "Lu": 0.0}, "threshold_shift_V": 0.786, "largest_force_left_eV_per_angstrom": 0.086, "dopants": {"Al": {"effective_coordination_number": 3.93, "oxygen_bond_angstrom": 1.775, "share_of_its_oxygens_on_Si": 0.62, "share_of_its_oxygens_on_Hf": 0.25}, "Lu": {"effective_coordination_number": 5.11, "oxygen_bond_angstrom": 2.214, "share_of_its_oxygens_on_Si": 0.58, "share_of_its_oxygens_on_Hf": 0.46}}, "Si_O_Si_bridges": 37, "oxygens_on_one_Si": 22, "O_O_bonds": 0}, "structure_from_the_learned_potentials": {"cell_angstrom": [10.5, 10.5, 29.0], "elements": "O O O O O O Si O Si Si Si O O O O O Si Si Si O O O O O O Si Si Si O O O Si O O O O Si O O O O Si O O O O Si Si O O Si Si O O Si O O O O O Si Si Si Si O O O Si O O O Si O O Hf O O Hf Hf Hf O O O Hf O O O O Hf O O O Hf O O Hf O O O O Hf O Hf O O Hf O O O O O O Hf Hf Hf O Hf Hf O O O Hf Hf O Hf O O O Hf O Hf O O O O O O O O Hf Hf O O Hf O Al Lu O Lu O O O O O O O O Lu O Lu Al Lu O Lu", "tags": "01000110010010111010110110011101111010000110111101110000110000011010101022221112112112212212212122211122122221112211111112221112121121212122221111111111111111111111", "positions_angstrom": [[2.609, 7.785, 8.328], [4.0, 6.647, 15.437], [5.663, 5.964, 8.545], [4.306, 8.141, 6.379], [8.296, 1.01, 6.216], [8.159, 0.822, 12.743], [9.615, 1.274, 13.419], [8.242, 5.737, 7.54], [5.286, 4.387, 8.478], [9.92, 3.779, 11.884], [10.488, 8.053, 6.493], [6.395, 3.799, 7.469], [3.392, 2.568, 11.714], [2.153, 3.563, 5.759], [4.972, 4.024, 10.104], [1.295, 9.649, 9.548], [3.494, 4.028, 11.01], [8.825, 5.439, 6.053], [1.267, 8.077, 9.191], [3.838, 4.085, 7.816], [4.87, 1.037, 10.34], [0.797, 7.368, 13.136], [0.274, 1.742, 6.049], [10.436, 10.446, 13.766], [1.271, 3.062, 15.227], [6.728, 1.001, 6.546], [0.624, 3.317, 6.294], [1.963, 4.047, 16.279], [7.594, 7.04, 9.857], [9.757, 0.143, 10.771], [6.477, 1.127, 8.174], [5.8, 0.195, 9.331], [3.681, 5.101, 12.222], [6.953, 10.052, 10.213], [5.537, 9.608, 14.584], [6.797, 8.0, 7.564], [0.935, 3.338, 9.408], [1.538, 8.068, 5.976], [9.853, 0.628, 8.244], [2.889, 5.972, 6.304], [6.051, 10.086, 6.122], [0.331, 6.524, 11.829], [1.2, 1.75, 9.622], [4.785, 4.361, 5.4], [9.051, 5.156, 17.986], [2.222, 4.163, 10.006], [4.498, 1.402, 11.877], [0.266, 0.414, 9.577], [9.567, 6.902, 5.755], [10.106, 3.722, 10.258], [4.101, 9.434, 13.788], [7.802, 7.151, 11.461], [9.976, 4.324, 5.724], [4.895, 9.647, 8.444], [7.15, 6.618, 8.357], [6.222, 2.207, 5.562], [3.845, 10.232, 19.972], [1.081, 7.096, 10.488], [7.487, 4.775, 5.29], [0.604, 3.731, 7.848], [3.409, 4.463, 6.282], [5.507, 8.925, 7.126], [6.265, 3.812, 5.848], [3.548, 0.928, 18.857], [0.572, 4.95, 12.278], [0.049, 7.833, 8.145], [9.019, 2.046, 14.783], [2.859, 7.511, 6.744], [8.371, 3.973, 12.274], [9.984, 9.557, 6.144], [10.423, 2.389, 12.563], [9.77, 0.587, 6.637], [8.952, 3.626, 21.696], [1.959, 8.877, 21.702], [7.202, 10.291, 22.181], [3.702, 1.231, 23.71], [0.127, 4.414, 20.13], [7.086, 1.074, 18.262], [1.95, 3.955, 19.497], [5.454, 2.378, 23.284], [10.444, 7.345, 19.375], [4.991, 1.791, 18.748], [3.708, 8.922, 23.661], [10.254, 2.241, 16.363], [5.916, 4.594, 14.67], [1.955, 6.156, 21.893], [7.205, 6.482, 23.705], [2.582, 2.078, 19.421], [7.204, 5.041, 22.18], [1.955, 3.628, 21.698], [5.908, 9.924, 17.777], [5.457, 3.624, 21.697], [3.703, 10.29, 22.184], [7.204, 7.613, 19.805], [8.954, 8.875, 21.699], [7.289, 6.207, 18.363], [0.206, 6.482, 23.707], [5.453, 0.904, 21.895], [7.204, 1.232, 23.706], [8.636, 7.637, 17.674], [0.206, 6.684, 17.406], [8.94, 2.337, 17.951], [8.953, 2.379, 23.281], [3.705, 3.673, 23.655], [5.841, 4.635, 17.784], [1.956, 7.626, 23.285], [1.954, 0.905, 21.894], [0.204, 1.233, 23.708], [3.706, 6.48, 23.706], [1.967, 8.148, 17.708], [4.105, 7.93, 13.148], [3.822, 4.656, 20.003], [0.204, 10.292, 22.184], [3.704, 5.041, 22.179], [8.972, 8.918, 19.514], [5.814, 7.396, 17.608], [5.507, 3.574, 19.594], [1.73, 9.661, 16.365], [7.203, 4.906, 19.993], [0.192, 8.133, 15.957], [1.114, 3.514, 17.62], [5.455, 7.628, 23.281], [1.954, 2.378, 23.283], [0.203, 8.923, 23.659], [5.496, 8.773, 19.477], [3.59, 4.031, 16.542], [7.22, 2.439, 19.755], [8.954, 0.902, 21.893], [1.785, 8.103, 19.74], [5.452, 8.876, 21.696], [7.322, 8.859, 16.602], [3.822, 7.615, 19.511], [5.455, 6.153, 21.891], [6.29, 2.161, 16.36], [7.202, 8.924, 23.656], [1.496, 5.61, 16.01], [7.204, 3.675, 23.657], [1.868, 5.88, 18.637], [0.201, 3.674, 23.654], [0.204, 5.042, 22.18], [8.955, 7.628, 23.284], [8.955, 6.154, 21.893], [0.307, 9.743, 20.016], [8.878, 3.698, 19.448], [2.814, 9.52, 14.768], [8.207, 10.206, 11.358], [6.356, 4.174, 12.589], [5.708, 2.059, 12.782], [5.815, 6.92, 14.287], [6.665, 6.355, 12.312], [7.633, 7.466, 15.16], [8.482, 10.115, 17.938], [8.108, 10.039, 15.282], [3.021, 0.228, 17.52], [9.252, 6.493, 11.656], [0.368, 0.503, 16.636], [8.091, 8.614, 12.169], [9.51, 8.62, 14.18], [7.151, 10.194, 20.061], [2.695, 6.412, 13.761], [5.434, 3.759, 16.189], [6.783, 0.998, 14.51], [3.973, 0.095, 12.658], [3.726, 6.435, 17.515]]}, "structure_after_r2SCAN": {"cell_angstrom": [10.5, 10.5, 29.0], "elements": "O O O O O O Si O Si Si Si O O O O O Si Si Si O O O O O O Si Si Si O O O Si O O O O Si O O O O Si O O O O Si Si O O Si Si O O Si O O O O O Si Si Si Si O O O Si O O O Si O O Hf O O Hf Hf Hf O O O Hf O O O O Hf O O O Hf O O Hf O O O O Hf O Hf O O Hf O O O O O O Hf Hf Hf O Hf Hf O O O Hf Hf O Hf O O O Hf O Hf O O O O O O O O Hf Hf O O Hf O Al Lu O Lu O O O O O O O O Lu O Lu Al Lu O Lu", "tags": "01000110010010111010110110011101111010000110111101110000110000011010101022221112112112212212212122211122122221112211111112221112121121212122221111111111111111111111", "positions_angstrom": [[2.609, 7.785, 8.328], [4.317, 6.694, 15.294], [5.663, 5.964, 8.545], [4.306, 8.141, 6.379], [8.296, 1.01, 6.216], [8.268, 0.906, 12.562], [9.766, 1.239, 13.201], [8.242, 5.737, 7.54], [5.286, 4.387, 8.478], [9.961, 3.755, 11.768], [10.488, 8.053, 6.493], [6.395, 3.799, 7.469], [3.411, 2.643, 11.757], [2.153, 3.563, 5.759], [5.0, 4.034, 10.116], [1.341, 9.647, 9.521], [3.479, 4.079, 11.0], [8.825, 5.439, 6.053], [1.275, 8.078, 9.167], [3.838, 4.085, 7.816], [4.764, 1.141, 10.207], [0.982, 7.374, 12.998], [0.274, 1.742, 6.049], [10.596, 10.407, 13.492], [1.616, 3.03, 14.906], [6.728, 1.001, 6.546], [0.624, 3.317, 6.294], [2.234, 4.1, 15.916], [7.739, 7.046, 9.795], [9.77, 0.034, 10.697], [6.477, 1.127, 8.174], [5.74, 0.234, 9.304], [3.657, 5.22, 12.128], [6.844, 10.113, 10.248], [5.659, 9.801, 14.432], [6.797, 8.0, 7.564], [0.952, 3.322, 9.377], [1.538, 8.068, 5.976], [9.853, 0.628, 8.244], [2.889, 5.972, 6.304], [6.051, 10.086, 6.122], [0.429, 6.487, 11.769], [1.214, 1.738, 9.611], [4.785, 4.361, 5.4], [9.372, 5.242, 17.607], [2.233, 4.153, 9.971], [4.49, 1.442, 11.773], [0.296, 0.393, 9.545], [9.567, 6.902, 5.755], [10.094, 3.743, 10.149], [4.346, 9.419, 13.554], [7.873, 7.184, 11.39], [9.976, 4.324, 5.724], [4.895, 9.647, 8.444], [7.15, 6.618, 8.357], [6.222, 2.207, 5.562], [4.162, 10.336, 19.574], [1.108, 7.037, 10.403], [7.487, 4.775, 5.29], [0.604, 3.731, 7.848], [3.409, 4.463, 6.282], [5.507, 8.925, 7.126], [6.265, 3.812, 5.848], [3.857, 1.007, 18.433], [0.568, 4.92, 12.186], [0.049, 7.833, 8.145], [9.264, 2.04, 14.577], [2.859, 7.511, 6.744], [8.423, 3.941, 12.164], [9.984, 9.557, 6.144], [10.547, 2.359, 12.338], [9.77, 0.587, 6.637], [9.294, 3.741, 21.301], [2.302, 8.992, 21.308], [7.545, 10.406, 21.786], [4.045, 1.346, 23.315], [0.468, 4.51, 19.749], [7.416, 1.173, 17.933], [2.269, 4.019, 19.096], [5.796, 2.493, 22.889], [10.758, 7.393, 19.07], [5.281, 1.904, 18.417], [4.05, 9.037, 23.266], [10.578, 2.266, 16.05], [6.085, 4.584, 14.377], [2.298, 6.27, 21.498], [7.548, 6.596, 23.31], [2.826, 2.122, 18.967], [7.546, 5.155, 21.785], [2.297, 3.742, 21.304], [6.212, 10.042, 17.45], [5.8, 3.739, 21.302], [4.046, 10.405, 21.79], [7.549, 7.716, 19.475], [9.296, 8.99, 21.304], [7.639, 6.329, 18.014], [0.548, 6.596, 23.313], [5.795, 1.018, 21.501], [7.547, 1.347, 23.311], [8.981, 7.742, 17.367], [0.521, 6.727, 17.073], [9.278, 2.396, 17.636], [9.296, 2.493, 22.886], [4.048, 3.788, 23.26], [6.1, 4.78, 17.427], [2.299, 7.741, 22.89], [2.297, 1.02, 21.5], [0.546, 1.348, 23.313], [4.049, 6.594, 23.311], [2.23, 8.249, 17.407], [4.559, 7.946, 12.899], [4.149, 4.742, 19.584], [0.547, 10.407, 21.789], [4.047, 5.155, 21.784], [9.32, 9.007, 19.137], [6.126, 7.514, 17.348], [5.846, 3.669, 19.22], [2.006, 9.679, 16.042], [7.542, 5.011, 19.607], [0.454, 8.178, 15.663], [1.345, 3.643, 17.261], [5.798, 7.742, 22.886], [2.297, 2.493, 22.888], [0.546, 9.038, 23.264], [5.817, 8.865, 19.119], [3.844, 4.059, 16.295], [7.545, 2.558, 19.398], [9.297, 1.017, 21.498], [2.1, 8.15, 19.396], [5.795, 8.99, 21.302], [7.6, 8.953, 16.304], [4.147, 7.696, 19.208], [5.798, 6.267, 21.496], [6.58, 2.268, 16.118], [7.544, 9.039, 23.261], [1.744, 5.643, 15.603], [7.547, 3.79, 23.262], [2.198, 5.951, 18.268], [0.544, 3.789, 23.26], [0.547, 5.157, 21.786], [9.298, 7.742, 22.889], [9.298, 6.269, 21.498], [0.639, 9.835, 19.636], [9.225, 3.796, 19.062], [2.979, 9.167, 14.418], [8.193, 10.219, 11.26], [6.398, 4.138, 12.281], [5.77, 2.033, 12.615], [6.084, 6.834, 14.111], [6.751, 6.284, 12.116], [7.888, 7.442, 14.968], [8.788, 10.207, 17.572], [8.297, 10.056, 14.918], [3.389, 0.292, 17.073], [9.341, 6.66, 11.786], [0.676, 0.534, 16.364], [8.015, 8.657, 12.093], [9.7, 8.554, 13.884], [7.486, 10.307, 19.694], [2.923, 6.672, 13.662], [5.663, 3.809, 15.908], [6.931, 1.074, 14.281], [3.992, 0.096, 12.495], [4.164, 6.38, 17.337]]}, "run_times": ["melt and quench of 2 cells with the learned potential PET-MAD, 64 runs (164 atoms): 2,341 to 5,345 s each on 4 vCPUs (AMD EPYC, Intel Xeon).", "r²SCAN relaxation, 128 runs (164 atoms): 129 to 1,800 s each on 16 vCPUs (AMD EPYC, Intel Xeon).", "HSE06 single point, 4 runs (164 atoms): 453 to 1,175 s each on 16 vCPUs (AMD EPYC, Intel Xeon)."]}